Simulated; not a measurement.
{"molecule": "SnMe(NMe2)3", "what": "The cross section and rate for the ionisation of tris(dimethylamido)(methyl)tin by electrons, with its polarisability, in the gas", "formula": "C7H21N3Sn", "ligands": {"Me": "methyl", "NMe2": "dimethylamido"}, "about": "Each species is calculated as one molecule in vacuum, in its lowest form found. Molecules are chosen to fill series, and some have never been made.", "series": ["The ions of MMe(NMe2)3, in the gas", "The ions of Sn(NMe2)3X, in the gas", "The ions of SnMeX3, in the gas", "The ions of SnMe₄₋ₙ(NMe2)ₙ, in the gas", "The ions of SnMe(NMe2)ₙ, in the gas"], "method": {"structure": "The lowest form found of the neutral, a singlet, from starts that the learned potential OrbMol-v2 proposed. It was relaxed in ωB97X-D3(BJ), in PySCF.", "cross_section": "The binary-encounter-Bethe (BEB) model of Kim and Rudd (Phys. Rev. A 50, 3954), a formula with no fitted constant, on the binding and kinetic energies of Hartree–Fock orbitals from PySCF 2.15.1. Those are in def2-TZVP. The level with the largest share (98%) of the orbital that ωB97X-D3(BJ)'s ion lacks is moved to ωB97M-V's vertical ionisation energy, as is any that lies above that, and the others keep Hartree–Fock's energies, which are often too deep. The rates depend strongly on those levels, so they're rougher than the peak. It's the total over all the ions that a collision gives, but leaves out excitation followed by autoionisation. Orbitals of like energies are listed together. Atoms beyond Ne have that basis uncontracted, and SBKJC core potentials, after Huo and Kim (Chem. Phys. Lett. 319, 576). Ionisation from those cores is left out.", "on_G₀W₀'s_levels": "The same sum, on ωB97X-D3(BJ)'s orbitals in that basis, with their binding energies from PySCF's G₀W₀ (density-fitted, by analytic continuation), and with no level moved. Each estimates a band of the photoelectron spectrum, without spin–orbit coupling, though beyond about 20 eV a real band often breaks up into satellites. Levels that DFT puts deeper than 40 eV only keep DFT's energies, and are marked so. A level's make-up is Löwdin's, in the free atoms' orbitals.", "dipole_and_polarisability": "ωB97M-V without its VV10 term, in PySCF, with all electrons in x2c-TZVPPall and diffuse functions. The polarisability is the electronic part alone, from the dipole in small static fields."}, "checks_against_measurements": ["On 13 measured peak cross sections of main-group molecules (etchants, CO2 and halides of Si, Ga, Ge and Sn), BEB on Hartree–Fock's levels is off by a mean of 1.54 Å² (20.6%), and it misses the limits that were set beforehand (20% in values, 50% in their differences, and 85% of those with the right sign). Its mean signed error is -9.8%, and its largest is 3.71 Å². Its differences between related molecules are 38% off, and 10 of the 11 that are clearly not zero have the right sign. On those 13, BEB on G₀W₀'s levels is off by 22.7%, and misses the limits too. On 7 more (alcohols, oxides of nitrogen and C2H2), which are too few to judge, the two are off by 12.5% and 20.6%, or 16.1% and 19.5% with a rough value for SiMe4.", "The rates, and the cross sections away from the peak, aren't checked.", "On 240 measured photoelectron bands up to 20 eV, of 50 small closed-shell molecules with no metal (matched in order), G₀W₀ is off by a mean of 0.24 eV (1.6%) and at most 1.0 eV, which passes the limit of 3% that was set beforehand. On 58 measured first bands of closed shells, many with heavy atoms, G₀W₀ is off by a mean of 0.15 eV (1.3%) and at most 0.5 eV, which passes the limit of 3% that was set beforehand. Radicals' aren't checked.", "On 16 measured polarisabilities (of hydrides, halides, three metallocenes and OsO4), ωB97M-V is off by a mean of 0.31 Å³ (3.6%), which passes the limit of 6% that was set beforehand, as do its trends. It had no case like this one, so this counts as unchecked."], "vertical_ionisation_energy_eV": {"ωB97M-V": 7.52, "PBE0-D3(BJ)": 7.08, "r²SCAN-D4": 6.83, "B2GP-PLYP-D3(BJ)": 7.31}, "Hartree–Fock_orbitals_[binding_eV,kinetic_eV,electrons]": [[8.8, 42.7, 2, "moved to the ionisation energy"], [9.0, 41.0, 2], [9.8, 39.2, 2], [11.4, 33.1, 2], [12.0, 35.7, 2], [12.3, 37.1, 2], [13.6, 33.6, 6], [14.4, 26.9, 8], [15.2, 26.0, 4], [15.9, 33.5, 6], [16.5, 27.0, 6], [17.0, 26.5, 4], [18.3, 27.2, 2], [22.1, 38.6, 4], [22.7, 35.2, 2], [25.5, 35.5, 8], [31.8, 46.0, 6], [305.8, 436.0, 14], [422.4, 601.9, 6]], "BEB_cross_section_Å²": {"8 eV": 0.0999, "10 eV": 0.708, "12 eV": 1.7, "15 eV": 4.04, "20 eV": 10.3, "30 eV": 20.0, "50 eV": 28.1, "70 eV": 29.8, "100 eV": 29.0, "200 eV": 23.0, "500 eV": 13.4, "1000 eV": 8.12}, "its_peak": {"eV": 74, "Å²": 29.9}, "BEB_rate_coefficient_for_Maxwellian_electrons_m³_per_s": {"kT = 2 eV": {"value": 1e-15, "with_the_methods'_highest_and_lowest_ionisation_energies": [1e-15, 1.3e-15]}, "kT = 3 eV": {"value": 6.6e-15, "with_the_methods'_highest_and_lowest_ionisation_energies": [6.6e-15, 7.7e-15]}, "kT = 5 eV": {"value": 3.9e-14, "with_the_methods'_highest_and_lowest_ionisation_energies": [3.9e-14, 4.2e-14]}, "kT = 10 eV": {"value": 2e-13, "with_the_methods'_highest_and_lowest_ionisation_energies": [2e-13, 2.1e-13]}}, "on_G₀W₀'s_levels": {"G₀W₀_levels_[binding_eV,kinetic_eV,electrons,make-up]": [[7.8, 43.9, 2, "76% N 2p"], [8.0, 42.3, 2, "72% N 2p"], [8.7, 40.1, 2, "66% N 2p, 20% H 1s"], [10.7, 35.9, 2, "35% C 2p, 35% N 2p"], [11.1, 35.0, 2, "37% C 2p, 31% N 2p"], [11.3, 38.0, 2, "43% N 2p, 23% C 2p"], [12.8, 34.0, 6, "53% C 2p, 33% H 1s"], [13.6, 27.5, 8, "57% C 2p, 35% H 1s"], [14.3, 26.5, 4, "59% C 2p, 36% H 1s"], [14.7, 32.1, 2, "52% C 2p, 23% H 1s"], [14.7, 35.1, 4, "49% C 2p, 28% N 2p"], [15.2, 27.5, 6, "52% C 2p, 25% H 1s"], [15.6, 26.9, 4, "47% C 2p, 23% N 2p"], [16.8, 28.3, 2, "35% C 2p, 29% N 2p"], [19.7, 39.8, 4, "32% H 1s, 22% C 2s"], [20.2, 35.1, 2, "27% H 1s, 24% C 2s"], [22.5, 36.5, 8, "48% C 2s, 33% H 1s"], [27.0, 46.6, 6, "43% N 2s, 26% C 2s"], [279.8, 435.5, 14, "99% C 1s", "DFT's"], [391.3, 601.4, 6, "100% N 1s", "DFT's"]], "BEB_cross_section_Å²": {"8 eV": 0.0422, "10 eV": 1.04, "12 eV": 2.37, "15 eV": 5.53, "20 eV": 13.1, "30 eV": 23.9, "50 eV": 32.3, "70 eV": 33.9, "100 eV": 32.7, "200 eV": 25.6, "500 eV": 14.8, "1000 eV": 8.93}, "its_peak": {"eV": 71, "Å²": 33.9}, "BEB_rate_coefficient_for_Maxwellian_electrons_m³_per_s": {"kT = 2 eV": 1.4e-15, "kT = 3 eV": 8.8e-15, "kT = 5 eV": 5e-14, "kT = 10 eV": 2.5e-13}, "agreement": "Its first level, at 7.78 eV, is 3% above ωB97M-V's vertical ionisation energy. Its peak is 13% above that on Hartree–Fock's levels, and its rate at kT = 3 eV is 33% above theirs."}, "in_ωB97M-V": {"dipole_moment_D": 1.08, "mean_polarisability_Å³": 22.9}, "atoms_in_ωB97X-D3(BJ)_Å": "Sn 0.000 0.000 0.000; C -2.031 -0.616 -0.005; H -2.448 -0.597 -1.022; H -2.624 0.056 0.631; H -2.109 -1.639 0.389; C 2.515 -1.081 -1.188; N 1.092 -1.324 -1.060; C 0.515 -1.950 -2.231; H 2.769 -0.430 -2.052; H 2.903 -0.599 -0.277; H 3.065 -2.032 -1.323; H -0.563 -2.123 -2.087; H 0.982 -2.936 -2.419; H 0.641 -1.349 -3.157; C 1.416 2.538 -0.677; N 0.105 1.923 -0.599; C -0.810 2.407 -1.610; H 2.074 2.133 0.107; H 1.345 3.632 -0.522; H 1.914 2.378 -1.657; H -1.794 1.920 -1.509; H -0.974 3.497 -1.502; H -0.451 2.234 -2.647; C 1.412 -1.184 2.365; N 0.997 0.055 1.742; C 0.717 1.114 2.690; H 1.595 -1.954 1.599; H 2.354 -1.043 2.930; H 0.661 -1.583 3.079; H 0.392 2.024 2.161; H -0.073 0.843 3.422; H 1.625 1.370 3.271", "run_times": ["ωB97X-D3(BJ) relaxations of a neutral species, with its vibrations, and its single points in four functionals and with spin–orbit coupling, and its ions at that structure, its Hartree–Fock orbitals and its dipole in small fields, in PySCF (32 atoms): 2,512 s on 16 vCPUs (AMD EPYC).", "ωB97X-D3(BJ) single points of a neutral and its cation, with the neutral's Hartree–Fock orbitals and G0W0 levels, in PySCF (32 atoms): 346 s on 16 vCPUs (AMD EPYC)."]}